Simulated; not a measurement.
{"formula": "Ca3Y3MgTe8", "space_group": "R-3m", "property": "electric field gradients and quadrupole couplings", "method": {"name": "r²SCAN+rVV10", "program": "dft", "known_error": "In our tests on 74 crystals, 83 quadrupole couplings of various elements lay typically 10% from the measured ones, and within 25% four times in five, though small ones can be far off."}, "notes": ["The gradients are for atoms at rest. Vzz is the tensor's principal value of largest size. A coupling is the size of eQVzz/h, for the isotope's tabulated quadrupole moment Q (Stone, IAEA, INDC(NDS)-0833, 2021). A site's number counts its element's sites in the structure's order.", "Spin–orbit coupling is left out, which can move the gradients at and beside Te. In our tests it moved some heavy elements' by next to nothing, and Bi's in Bi₂Se₃ by over half."], "caution": "Some of these results are doubtful; see the notes after them.", "structure": {"cell": {"a": 8.713, "c": 21.767}, "sites": [["Ca", "9d", 0.5, 0, 0.5], ["Y", "9e", 0.5, 0, 0], ["Mg", "3a", 0, 0, 0], ["Te", "6c", 0, 0, 0.2516], ["Te", "18h", 0.1645, 0.8355, 0.0796]], "relaxed_in": "r²SCAN+rVV10", "starting_structure": "a calculated one from the Alexandria database"}, "values": {"sites": {"Ca": {"Vzz_1e21_V_per_m2": 0.62, "asymmetry": 0.24, "isotope": "43Ca", "quadrupole_coupling_size_MHz": 0.607, "highest_NQR_line_MHz": 0.129}, "Y": {"Vzz_1e21_V_per_m2": 2.18, "asymmetry": 0.01}, "Mg": {"Vzz_1e21_V_per_m2": -0.09, "asymmetry": 0.0, "Vzz_axis": "along c", "isotope": "25Mg", "quadrupole_coupling_size_MHz": 0.422, "highest_NQR_line_MHz": 0.127}, "Te1": {"Vzz_1e21_V_per_m2": 0.59, "asymmetry": 0.0}, "Te2": {"Vzz_1e21_V_per_m2": -4.5, "asymmetry": 0.14}}}, "ground_state": {"method": "r²SCAN+rVV10", "program": "dft", "energy_above_hull_meV_per_atom": 40, "magnetic_order": "none"}, "notes_on_the_results": {"notes": ["At Ca, Y, Te1 and Te2, a coarser mesh of k-points may change the gradient by up to a quarter, or by 0.04 × 10²¹ V/m² where it is small.", "The remaining notes are on the crystal's structure and ground state.", "The ground state's Fermi level lies about 0.5 eV above a gap of about 1.1 eV, with 1 electron between them for every 15 atoms."]}, "run_times": {"this_property": ["r²SCAN+rVV10 single point with electric field gradients, 2 runs (15 atoms): 23 s (6×6×6 k-mesh) and 26 s (432 k-points) on 16 vCPUs (Intel Xeon)."]}}